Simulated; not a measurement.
{"series": "Wet etching of SiH₂(GeH₃)–GeH₃, with no further water molecules", "what_changes": "the etchant", "about": "These values are gathered from the members' own records, and the series may have further members that aren't given here. A pair of members is compared in the methods that have both. The methods disagree on it if two put it in opposite orders, each by more than any stated margin, and it's otherwise too close to tell if one is within that margin. Signs are counted likewise. A percentage is null where the mean size is within the margin. Agreement between methods doesn't show that they're right.", "quantities": [{"quantity": "the free-energy barrier at 25 °C, in kJ/mol, as the largest rise from the separate reactants, their complex or an intermediate", "methods_and_checks": ["Each cluster is a free molecule, whose name gives the bond that breaks after a dash, or as atoms 1 and 2 of its SMILES, and one step's rate isn't a film's etch rate. The functionals' values are def2-TZVPD single points by PySCF 2.15.1, in SMD water unless another continuum is named, on B3LYP-D4's structures, which a learned potential proposed, and with B3LYP-D4's vibrations. Any CCSD(T) is Psi4 1.11's DLPNO, with MP2's correction to the basis limit and ωB97M-V's solvation. The separate reactants are the cluster alone, and the etchant with its waters, each at 1 mol/L but for water, which is pure. Every method's barrier is along the path whose top is the lowest found by ωB97M-V, though it may start from a minimum beside that path, and every method's highest free energy is on that same path, which needn't be the lowest by the other methods. These calculations missed their check against measurements. ωB97M-V's barriers are 13 kJ/mol (17%) off on average for molecules in water, and order 49 of 53 clearly different pairs rightly, but its differences are about as far off as the measured ones are large. Against films' etch rates it's 27 kJ/mol (30%) off for Si, Ge and their compounds, and 44 (54%) too low for metals' oxides. It orders only 24 of 35 clear pairs of films rightly, and wrongly makes nitride faster than silica in dilute HF, and Ge slower than Si in H₂O₂.", {"for": ["OH⁻", "F⁻", "HF₂⁻", "HO₂⁻, as an oxidant"], "about": "The continuum alone hydrates a small ion too weakly, so with few waters the separate reactants lie too high, by tens of kJ/mol where there are none, and the levels above them are too low. The barrier can still be much higher, with so little water to carry a proton or hydrate the group that leaves."}, {"for": ["OH⁻"], "about": "Water's own path also runs in such a bath, so a barrier above water's doesn't mean that this etchant slows the step."}, {"for": ["H₂O₂, as an oxidant", "HO₂⁻, as an oxidant"], "about": "In our oxidations by peroxides, ωB97M-V is on average 14 kJ/mol (about 12% of the barrier) above CCSD(T) at 100 highest saddles whose O–O is over 1.7 Å, by up to 49, but on average level with it at 292 shorter ones. So a barrier with a long O–O is probably too high, and its choice between two mechanisms with unlike O–O lengths is unreliable."}, {"for": ["H₂O₂, as an oxidant", "HO₂⁻, as an oxidant"], "about": "The products' complex is the lowest oxidised form that was found, which may lie further steps beyond the last saddle."}], "members": [{"member": "water", "note": "Direct.", "ωB97M-V": 161.1, "PBE0-D3(BJ)": 163.7, "r²SCAN-D4": 160.3, "LC-ωPBE-D3(BJ)": 180.4, "CCSD(T)": 171.9, "ωB97M-V in C-PCM": 163.3}, {"member": "OH⁻", "note": "Associative.", "ωB97M-V": 27.4, "PBE0-D3(BJ)": 31.4, "r²SCAN-D4": 25.1, "LC-ωPBE-D3(BJ)": 33.3, "CCSD(T)": 33.4, "ωB97M-V in C-PCM": 28.0}, {"member": "HF", "note": "Direct.", "ωB97M-V": 187.9, "PBE0-D3(BJ)": 186.6, "r²SCAN-D4": 174.1, "LC-ωPBE-D3(BJ)": 190.0, "CCSD(T)": 202.6, "ωB97M-V in C-PCM": 199.8}, {"member": "F⁻", "note": "Associative. Its record lists a doubt.", "ωB97M-V": 24.5, "PBE0-D3(BJ)": 35.7, "r²SCAN-D4": 31.7, "LC-ωPBE-D3(BJ)": 38.3, "CCSD(T)": 24.8, "ωB97M-V in C-PCM": 31.4}, {"member": "HF₂⁻", "note": "Associative.", "ωB97M-V": 62.2, "PBE0-D3(BJ)": 71.3, "r²SCAN-D4": 65.0, "LC-ωPBE-D3(BJ)": 86.7, "CCSD(T)": 62.7, "ωB97M-V in C-PCM": 60.5}, {"member": "H₂O₂, as an oxidant", "note": "Oxidation in one step. Its record lists a doubt.", "ωB97M-V": 163.6, "LC-ωPBE-D3(BJ)": 179.6, "ωB97M-V in C-PCM": 173.5}, {"member": "HO₂⁻, as an oxidant", "note": "Oxidation in several steps. Its record lists a doubt.", "ωB97M-V": 34.0, "PBE0-D3(BJ)": 30.7, "r²SCAN-D4": 26.1, "LC-ωPBE-D3(BJ)": 43.7, "CCSD(T)": 31.4, "ωB97M-V in C-PCM": 34.0}]}, {"quantity": "the path's highest free energy above the separate reactants at 25 °C, in kJ/mol", "methods_and_checks": ["Each cluster is a free molecule, whose name gives the bond that breaks after a dash, or as atoms 1 and 2 of its SMILES, and one step's rate isn't a film's etch rate. The functionals' values are def2-TZVPD single points by PySCF 2.15.1, in SMD water unless another continuum is named, on B3LYP-D4's structures, which a learned potential proposed, and with B3LYP-D4's vibrations. Any CCSD(T) is Psi4 1.11's DLPNO, with MP2's correction to the basis limit and ωB97M-V's solvation. The separate reactants are the cluster alone, and the etchant with its waters, each at 1 mol/L but for water, which is pure. Every method's barrier is along the path whose top is the lowest found by ωB97M-V, though it may start from a minimum beside that path, and every method's highest free energy is on that same path, which needn't be the lowest by the other methods. These calculations missed their check against measurements. ωB97M-V's barriers are 13 kJ/mol (17%) off on average for molecules in water, and order 49 of 53 clearly different pairs rightly, but its differences are about as far off as the measured ones are large. Against films' etch rates it's 27 kJ/mol (30%) off for Si, Ge and their compounds, and 44 (54%) too low for metals' oxides. It orders only 24 of 35 clear pairs of films rightly, and wrongly makes nitride faster than silica in dilute HF, and Ge slower than Si in H₂O₂.", {"for": ["OH⁻", "F⁻", "HF₂⁻", "HO₂⁻, as an oxidant"], "about": "The continuum alone hydrates a small ion too weakly, so with few waters the separate reactants lie too high, by tens of kJ/mol where there are none, and the levels above them are too low. The barrier can still be much higher, with so little water to carry a proton or hydrate the group that leaves."}, {"for": ["OH⁻"], "about": "Water's own path also runs in such a bath, so a barrier above water's doesn't mean that this etchant slows the step."}, {"for": ["H₂O₂, as an oxidant", "HO₂⁻, as an oxidant"], "about": "In our oxidations by peroxides, ωB97M-V is on average 14 kJ/mol (about 12% of the barrier) above CCSD(T) at 100 highest saddles whose O–O is over 1.7 Å, by up to 49, but on average level with it at 292 shorter ones. So a barrier with a long O–O is probably too high, and its choice between two mechanisms with unlike O–O lengths is unreliable."}, {"for": ["H₂O₂, as an oxidant", "HO₂⁻, as an oxidant"], "about": "The products' complex is the lowest oxidised form that was found, which may lie further steps beyond the last saddle."}], "members": [{"member": "water", "ωB97M-V": 161.1, "PBE0-D3(BJ)": 163.7, "r²SCAN-D4": 160.3, "LC-ωPBE-D3(BJ)": 180.4, "CCSD(T)": 171.9, "ωB97M-V in C-PCM": 163.3}, {"member": "OH⁻", "ωB97M-V": 27.4, "PBE0-D3(BJ)": 31.4, "r²SCAN-D4": 25.1, "LC-ωPBE-D3(BJ)": 33.3, "CCSD(T)": 33.4, "ωB97M-V in C-PCM": 18.0}, {"member": "HF", "ωB97M-V": 187.9, "PBE0-D3(BJ)": 186.6, "r²SCAN-D4": 174.1, "LC-ωPBE-D3(BJ)": 190.0, "CCSD(T)": 202.6, "ωB97M-V in C-PCM": 199.8}, {"member": "F⁻", "ωB97M-V": 20.0, "PBE0-D3(BJ)": 23.9, "r²SCAN-D4": 17.8, "LC-ωPBE-D3(BJ)": 24.8, "CCSD(T)": 23.7, "ωB97M-V in C-PCM": 21.7}, {"member": "HF₂⁻", "ωB97M-V": 62.2, "PBE0-D3(BJ)": 71.3, "r²SCAN-D4": 65.0, "LC-ωPBE-D3(BJ)": 86.7, "CCSD(T)": 62.7, "ωB97M-V in C-PCM": 60.5}, {"member": "H₂O₂, as an oxidant", "ωB97M-V": 163.6, "LC-ωPBE-D3(BJ)": 179.6, "ωB97M-V in C-PCM": 173.5}, {"member": "HO₂⁻, as an oxidant", "ωB97M-V": 27.9, "PBE0-D3(BJ)": 30.7, "r²SCAN-D4": 26.1, "LC-ωPBE-D3(BJ)": 42.3, "CCSD(T)": 31.4, "ωB97M-V in C-PCM": 29.0}]}, {"quantity": "the free energy of the whole reaction with the neutral reagent, between separate molecules with no explicit water at 25 °C, in kJ/mol", "methods_and_checks": ["Each cluster is a free molecule, whose name gives the bond that breaks after a dash, or as atoms 1 and 2 of its SMILES, and one step's rate isn't a film's etch rate. The functionals' values are def2-TZVPD single points by PySCF 2.15.1, in SMD water unless another continuum is named, on B3LYP-D4's structures, which a learned potential proposed, and with B3LYP-D4's vibrations. Any CCSD(T) is Psi4 1.11's DLPNO, with MP2's correction to the basis limit and ωB97M-V's solvation. The separate reactants are the cluster alone, and the etchant with its waters, each at 1 mol/L but for water, which is pure.", "Against eight measured equilibria, ωB97M-V's net reactions are 28 kJ/mol (109%) too favourable for the four in which HF replaces a borate's OH, and 6 (47%) off on average for the rest.", {"for": ["HF"], "about": "Against the NBS tables (Wagman et al., J. Phys. Chem. Ref. Data 11, Suppl. 2, 1982), ωB97M-V in SMD hydrates a lone HF 14 kJ/mol (43%) too weakly, and a water 4 kJ/mol (16%) too strongly, which by itself makes the side with HF too high."}], "members": [{"member": "water", "ωB97M-V": -59.7, "PBE0-D3(BJ)": -43.1, "r²SCAN-D4": -55.2, "LC-ωPBE-D3(BJ)": -50.8, "CCSD(T)": -54.7, "ωB97M-V in C-PCM": -63.8}, {"member": "HF", "ωB97M-V": -91.7, "PBE0-D3(BJ)": -72.5, "r²SCAN-D4": -87.4, "LC-ωPBE-D3(BJ)": -81.4, "CCSD(T)": -86.2, "ωB97M-V in C-PCM": -91.9}, {"member": "H₂O₂, as an oxidant", "ωB97M-V": -418.2, "PBE0-D3(BJ)": -396.6, "r²SCAN-D4": -407.6, "LC-ωPBE-D3(BJ)": -411.7, "CCSD(T)": -424.5, "ωB97M-V in C-PCM": -415.4}], "agreement": {"margin": 4.0, "all methods": {"on_each_member's_sign": {"agree": 3, "disagree": 0}, "on_each_pair's_order": {"agree": 3, "disagree": 0}}, "PBE0-D3(BJ) against ωB97M-V": {"on_each_member's_sign": {"agree": 3, "disagree": 0}, "on_each_pair's_order": {"agree": 3, "disagree": 0}, "mean_difference": 19.1, "mean_absolute_difference_as_percent_of_the_mean_size": 10.1, "mean_absolute_difference_in_changes_between_members_as_percent_of_their_mean_size": 1.4}, "r²SCAN-D4 against ωB97M-V": {"on_each_member's_sign": {"agree": 3, "disagree": 0}, "on_each_pair's_order": {"agree": 3, "disagree": 0}, "mean_difference": 6.47, "mean_absolute_difference_as_percent_of_the_mean_size": 3.4, "mean_absolute_difference_in_changes_between_members_as_percent_of_their_mean_size": 1.8}, "LC-ωPBE-D3(BJ) against ωB97M-V": {"on_each_member's_sign": {"agree": 3, "disagree": 0}, "on_each_pair's_order": {"agree": 3, "disagree": 0}, "mean_difference": 8.57, "mean_absolute_difference_as_percent_of_the_mean_size": 4.5, "mean_absolute_difference_in_changes_between_members_as_percent_of_their_mean_size": 1.1}, "CCSD(T) against ωB97M-V": {"on_each_member's_sign": {"agree": 3, "disagree": 0}, "on_each_pair's_order": {"agree": 3, "disagree": 0}, "mean_difference": 1.4, "mean_absolute_difference_as_percent_of_the_mean_size": 2.9, "mean_absolute_difference_in_changes_between_members_as_percent_of_their_mean_size": 3.3}, "ωB97M-V in C-PCM against ωB97M-V": {"on_each_member's_sign": {"agree": 3, "disagree": 0}, "on_each_pair's_order": {"agree": 3, "disagree": 0}, "mean_difference": -0.5, "mean_absolute_difference_as_percent_of_the_mean_size": 1.2, "mean_absolute_difference_in_changes_between_members_as_percent_of_their_mean_size": 1.9}}}]}